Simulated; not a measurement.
{"series": "Loss of Et from WEtZ5 as a radical, in the gas", "what_changes": "the ligand Z, which stays", "about": "These values are gathered from the members' own records, and the series may have further members that aren't given here. A pair of members is compared in the methods that have both. The methods disagree on it if two put it in opposite orders, each by more than any stated margin, and it's otherwise too close to tell if one is within that margin. Signs are counted likewise. A percentage is null where the mean size is within the margin. Agreement between methods doesn't show that they're right.", "quantities": [{"quantity": "the reaction's enthalpy at 298 K, in kJ/mol", "methods_and_checks": ["Single points, in Gaussian bases, on PBE0-D3(BJ) structures, with shared vibrational and spin–orbit terms. CCSD(T) is in a triple-zeta basis, with MP2's correction to quadruple zeta. A member may never have been made. The check that follows covers only the members that are marked as within it. On 30 measured transition metals' bond enthalpies (nearly all to F, Cl or methyl, and none of them to Zr or Hf), ωB97M-V is off by a mean of 18 kJ/mol (4.8%), and passes the marks that were set beforehand."], "members": [{"member": "WEt6 (Z = Et)", "note": "It's within the check.", "ωB97M-V": 130.7, "PBE0-D3(BJ)": 113.7, "r²SCAN-D4": 110.4, "ωB97M(2)": 148.9}, {"member": "WEtF5 (Z = F)", "note": "It's within the check.", "ωB97M-V": 183.2, "PBE0-D3(BJ)": 188.3, "r²SCAN-D4": 203.0, "ωB97M(2)": 199.5, "CCSD(T)": 194.8}, {"member": "WEtCl5 (Z = Cl)", "note": "It's within the check. WCl5 has a degenerate ground state, whose spin–orbit lowering (about 13 kJ/mol to first order) is treated only roughly, and may be missed in part or wholly. Every method shares that error.", "ωB97M-V": 76.4, "PBE0-D3(BJ)": 88.6, "r²SCAN-D4": 91.7, "ωB97M(2)": 99.9, "CCSD(T)": 93.9}], "agreement": {"margin": 4.0, "all methods": {"on_each_member's_sign": {"agree": 3, "disagree": 0}, "on_each_pair's_order": {"agree": 3, "disagree": 0}}, "PBE0-D3(BJ) against ωB97M-V": {"on_each_member's_sign": {"agree": 3, "disagree": 0}, "on_each_pair's_order": {"agree": 3, "disagree": 0}, "mean_difference": 0.1, "mean_absolute_difference_as_percent_of_the_mean_size": 8.8, "mean_absolute_difference_in_changes_between_members_as_percent_of_their_mean_size": 27.3}, "r²SCAN-D4 against ωB97M-V": {"on_each_member's_sign": {"agree": 3, "disagree": 0}, "on_each_pair's_order": {"agree": 3, "disagree": 0}, "mean_difference": 4.93, "mean_absolute_difference_as_percent_of_the_mean_size": 14.2, "mean_absolute_difference_in_changes_between_members_as_percent_of_their_mean_size": 37.5}, "ωB97M(2) against ωB97M-V": {"on_each_member's_sign": {"agree": 3, "disagree": 0}, "on_each_pair's_order": {"agree": 3, "disagree": 0}, "mean_difference": 19.3, "mean_absolute_difference_as_percent_of_the_mean_size": 14.9, "mean_absolute_difference_in_changes_between_members_as_percent_of_their_mean_size": 6.7}, "CCSD(T) against ωB97M-V": {"on_each_member's_sign": {"agree": 2, "disagree": 0}, "on_each_pair's_order": {"agree": 1, "disagree": 0}, "mean_difference": 14.6, "mean_absolute_difference_as_percent_of_the_mean_size": 11.2, "mean_absolute_difference_in_changes_between_members_as_percent_of_their_mean_size": 5.5}}}, {"quantity": "the length of the bond that breaks, in Å", "methods_and_checks": ["Relaxed in PBE0-D3(BJ), in the DFT code. On 33 measured gas-phase bond lengths, PBE0-D3(BJ) is off by a mean of 0.009 Å (0.5%), and passes the marks that were set beforehand."], "members": [{"member": "WEt6 (Z = Et)", "PBE0-D3(BJ)": 2.204}, {"member": "WEtF5 (Z = F)", "PBE0-D3(BJ)": 2.104}, {"member": "WEtCl5 (Z = Cl)", "PBE0-D3(BJ)": 2.138}]}]}